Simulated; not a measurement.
{"formula": "K2SrCdSb2", "space_group": "Pmc2_1", "property": "refractive index and optical absorption", "method": {"name": "r²SCAN+rVV10 by independent particles, moved to HSE06's gap, without excitons, local fields, phonons or spin–orbit coupling", "program": "dft", "known_error": "In our tests on 54 crystals with direct gaps over 1.2 eV, it missed the refractive index measured below the gap by 3% on average, while Abbe numbers were about a quarter too high, and absorption near the edge was often only half the measured."}, "notes": ["If p, d or f levels of Sb form a band edge, spin–orbit coupling mixes them, which can shrink the spread between polarisations.", "The remaining notes are on the crystal's structure and ground state.", "Without spin–orbit coupling, a narrow gap in r²SCAN+rVV10 of a compound of Sb, Te, Hg or Tl can be too wide as well as too narrow.", "With spin–orbit coupling a gap in r²SCAN+rVV10 is usually too narrow, so it needn't be nearer the real one than the gap without."], "caution": "Some of these results are doubtful; see the notes after them.", "structure": {"cell": {"a": 4.938, "b": 9.835, "c": 8.186}, "sites": [["K", "2a", 0, 0.1617, 0], ["K", "2b", 0.5, 0.0768, 0.3144], ["Sr", "2a", 0, 0.4542, 0.3439], ["Cd", "2b", 0.5, 0.3241, 0.6886], ["Sb", "2a", 0, 0.1841, 0.5908], ["Sb", "2b", 0.5, 0.39, 0.0582]], "relaxed_in": "r²SCAN+rVV10", "starting_structure": "a calculated one from the Materials Project"}, "values": {"refractive_index_at_long_wavelengths": 3.01, "electronic_permittivity": 9.05, "refractive_index_at_589_nm": 3.78, "refractive_index_at_589_nm_by_polarisation": {"along a": 4.01, "along b": 3.58, "along c": 3.75}, "birefringence_at_long_wavelengths": 0.128, "birefringence_at_589_nm": 0.431, "abbe_number": null, "onset_of_direct_absorption_at_1_per_μm_eV": 1.02, "onset_above_band_gap_eV": 0.12, "onset_of_direct_absorption_at_10_per_μm_eV": 2.12, "direct_absorption_at_589_nm_per_μm": 9.7, "efficiency_of_an_ideal_solar_cell_0.5_μm_thick_by_direct_absorption_percent": 26.0}, "ground_state": {"method": "r²SCAN+rVV10", "program": "dft", "energy_above_hull_meV_per_atom": 0, "magnetic_order": "none"}, "notes_on_the_results": {"notes": ["Every transition is moved up by 0.19 eV, which makes the least direct gap 0.90 eV, as in HSE06. That is also its band gap.", "The transition across r²SCAN+rVV10's least direct gap, at Γ, is allowed: its Kane energy 2|p|²/m is 1.6 eV, as a mean over polarisations (0.00 along a, 0.00 along b and 4.7 along c). Another strong transition lies only 0.05 eV higher, and isn't counted.", "Some polarisation reaches 1 per μm at 0.94 eV, and at 1.24 eV all of them do, a spread of 0.30 eV. By axis, it is first reached at 1.00 eV along a, 1.24 eV along b and 0.94 eV along c.", "Up to 8 eV, the mean ε₂, smoothed, has a peak of 14 at 3.7 eV.", "Light of 589 nm lies above the direct gap, so the index there is the real part of a complex one, which we haven't tested and which can change fast with the wavelength. The mean index rises by 0.6112 from 656 to 486 nm, for an Abbe number of 4.6, which doesn't count, since the crystal absorbs at or near those wavelengths.", "Sunlight (AM1.5G) offers 52.1 mA/cm² above the band gap of 0.90 eV, of which a film 500 nm thick on a mirror, with no reflection at its front, absorbs 46.4. With only the radiative loss of a perfect absorber with that gap, a film's efficiency would be 26.0%.", "Spin–orbit coupling, which is left out, narrows the least direct gap by 0.18 eV, and may move the onsets by as much. The absorption at 589 nm could then be much stronger.", "The onsets share the error of HSE06's gap. In our tests on 27 semiconductors to which it gave under 1 eV, HSE06 missed the measured gap by 0.2 eV on average."]}, "run_times": {"this_property": ["HSE06 single point with band energies (12 atoms, 54 k-points, bands at 1 k-point): 3.0 min on 32 vCPUs (Intel Xeon).", "r²SCAN+rVV10 single point with independent-particle optics, 2 runs (12 atoms, 90 k-points): 74 s (1 k-point for the optics, 30 empty bands) and 17 min (79 empty bands) on 4 vCPUs (Intel Xeon).", "Together these used 2.8 vCPU-hours."]}}